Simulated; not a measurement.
{"material": "amorphous SiO₂/largely crystalline HfO₂ with an oxide layer of 50% Al and 50% Ca", "family": "dipole layers between amorphous silica and largely crystalline hafnia", "design": {"dopant": "Ca", "codopant": "Al", "share": 50}, "added_cations_1e14_per_cm2": {"Al": 3.63, "Ca": 3.63}, "method": "Learned potentials made this structure. NEP89 quenched the two films, and PET-MAD relaxed them, and then, with every mass set to 25 u, melted the middle of the stack at 5000 K, held it at 3200 K for 4.5 ps, cooled it to 1400 K in 9 ps and then to 100 K, and relaxed it. r²SCAN at 500 eV (PAW, Γ point, dipole correction) then relaxed it for up to 12 steps, towards 0.12 eV/Å. Atoms tagged 0 stayed where the potentials put them, and those tagged 2 moved as one body. The undoped stacks' and crystalline oxides' values were calculated beforehand in the DFT code, with the same PAW files. A threshold shift is the vacuum step of a blank, which is the same stack with a layer of HfO₂, less this stack's.", "check_against_measurements": "This method missed its check: for six elements, differences between mean shifts were 0.32 V off, where 0.25 was allowed and predicting no change gives 0.44. That supports a large change's direction, and not its size. The other quantities are unchecked. Measured with Al alone, in other stacks: +40 mV for each 10¹⁴/cm² (Suarez-Segovia et al., IEEE Electron Device Letters), and +0.12 V for 0.56 nm of its oxide (Zheng et al., IEEE Transactions on Electron Devices, 2022). No measured shift was compared for Ca.", "limits": "There is no silicon channel, gate metal or fixed charge, and the layer was put at the interface by hand. The potentials have no explicit long-range electrostatics. PET-MAD's energies favour large dipoles more than r²SCAN's do, so it probably exaggerates differences between layers. The slab's free faces can set its gap. The melt's height is fixed by an assumed volume for each oxide, which the added thickness mostly repeats.", "note": "This is one small glass. Its step scatters from glass to glass by 0.6 to 1.2 V, depending on the layer, so only the mean of many is a prediction. A state's shares are as the DFT code divides it among the atoms, and another division would give other shares.", "zero_of_the_shifts": "The blank only adds HfO₂ to HfO₂, which should shift nothing, yet its vacuum step lies 0.26 ± 0.05 V from that of the stack with no layer, for an unknown cause. So the zero of these shifts is unsure by about that much, and those from the blank were mostly more negative than the measured ones.", "threshold_shift_of_all_cells_V": {"mean": -0.407, "standard_error": 0.08, "cells": 128, "mean_from_the_stack_with_no_layer": -0.143}, "r2SCAN": {"vacuum_step_hafnia_less_silica_eV": 0.036, "slab_gap_eV": 3.878, "highest_filled_state_shares": {"Si": 0.0, "O": 0.93, "Hf": 0.04, "Al": 0.0, "Ca": 0.02}, "lowest_empty_state_shares": {"Si": 0.22, "O": 0.69, "Hf": 0.01, "Al": 0.03, "Ca": 0.06}, "threshold_shift_V": -0.888, "largest_force_left_eV_per_angstrom": 5.373, "dopants": {"Al": {"effective_coordination_number": 4.08, "oxygen_bond_angstrom": 1.804, "share_of_its_oxygens_on_Si": 0.31, "share_of_its_oxygens_on_Hf": 0.62}, "Ca": {"effective_coordination_number": 4.36, "oxygen_bond_angstrom": 2.324, "share_of_its_oxygens_on_Si": 0.44, "share_of_its_oxygens_on_Hf": 0.56}}, "Si_O_Si_bridges": 45, "oxygens_on_one_Si": 7, "O_O_bonds": 0}, "structure_from_the_learned_potentials": {"cell_angstrom": [10.5, 10.5, 28.0], "elements": "Si O Si O O O O O O Si O O O O Si Si O Si O Si O O O O Si O Si Si O O Si O O Si Si Si O O O Si O Si O O O Si Si Si Si O O O O O O O O O O O Si Si O O Si O O Si O O O O O O O Hf Hf O O Hf O O O Hf O O Hf O Hf O O Hf O Hf O O Hf Hf O O Hf O O Hf O O O O Hf Hf Hf O O O O O Hf O Hf O O O O O O O O Hf Hf O O O Hf Hf Hf O O O O O O Hf Hf O O O O O O Al Ca Al Ca O O Ca Al Ca O O O Al", "tags": "000101000011010100011110011110011111011001010010000110010001110111100011112121111121212121212111112212112121222211122122222112111221221212221222111111111111111111", "positions_angstrom": [[9.522, 5.212, 6.367], [1.116, 10.161, 7.578], [8.882, 2.516, 6.36], [0.576, 9.353, 14.295], [2.77, 6.05, 5.534], [8.24, 3.106, 12.262], [8.828, 3.955, 5.583], [6.67, 3.954, 8.933], [2.35, 8.626, 5.652], [1.227, 9.735, 5.988], [8.815, 8.083, 12.918], [9.173, 5.564, 12.391], [7.623, 1.512, 6.093], [4.702, 8.053, 10.204], [9.323, 7.994, 6.307], [3.366, 4.387, 9.079], [2.025, 3.406, 5.272], [4.542, 7.228, 8.818], [2.175, 1.933, 7.323], [2.831, 0.431, 11.255], [8.398, 0.953, 10.739], [0.766, 1.925, 9.469], [2.335, 1.963, 11.547], [5.944, 7.46, 7.999], [6.15, 8.318, 6.619], [4.288, 0.266, 11.988], [8.544, 6.987, 11.787], [10.256, 7.949, 9.42], [2.737, 0.306, 9.602], [8.635, 5.38, 7.735], [1.447, 2.0, 5.866], [7.032, 9.312, 10.376], [6.141, 2.228, 10.854], [6.057, 8.242, 11.138], [9.292, 4.139, 11.652], [1.338, 2.877, 10.675], [1.71, 0.561, 5.145], [4.242, 3.088, 9.373], [5.383, 8.558, 12.585], [3.375, 7.465, 6.103], [9.518, 6.581, 5.524], [7.409, 1.802, 11.754], [7.717, 8.217, 6.199], [4.13, 5.768, 9.505], [3.365, 7.484, 7.728], [2.111, 4.739, 6.248], [1.907, 9.128, 13.477], [8.258, 4.146, 8.71], [6.875, 0.624, 7.259], [3.033, 4.495, 7.544], [9.944, 7.774, 7.813], [7.114, 0.989, 13.073], [0.316, 3.517, 11.809], [5.924, 9.937, 6.711], [8.842, 2.826, 7.958], [9.752, 9.485, 9.822], [4.935, 7.755, 5.648], [0.576, 4.932, 6.747], [10.242, 9.147, 5.618], [1.212, 7.559, 9.87], [8.298, 10.161, 9.728], [5.784, 2.668, 9.357], [5.98, 1.523, 8.252], [9.177, 7.092, 10.306], [4.693, 9.864, 13.335], [9.058, 4.282, 10.078], [6.917, 6.896, 11.446], [1.67, 0.915, 8.475], [10.326, 1.927, 5.988], [8.086, 10.448, 8.104], [2.063, 4.233, 10.058], [2.223, 7.51, 13.393], [4.816, 1.219, 19.173], [3.186, 1.309, 17.07], [1.396, 4.784, 22.851], [1.371, 10.452, 17.587], [8.402, 6.229, 21.321], [10.187, 9.326, 17.128], [1.37, 9.022, 19.018], [10.133, 7.901, 18.693], [4.578, 6.217, 15.221], [1.515, 1.212, 19.169], [6.645, 2.393, 20.845], [10.096, 2.73, 18.669], [1.39, 2.34, 22.788], [1.563, 5.382, 15.136], [3.145, 3.636, 22.427], [6.487, 6.637, 17.229], [6.646, 3.643, 22.431], [10.224, 1.301, 17.272], [4.9, 10.035, 22.847], [3.197, 2.647, 18.715], [10.143, 7.636, 20.83], [3.122, 7.858, 18.744], [8.398, 1.276, 19.132], [4.898, 9.023, 19.039], [8.444, 0.064, 17.415], [4.913, 10.414, 17.589], [6.65, 10.363, 21.034], [8.402, 10.041, 22.845], [6.66, 2.734, 18.67], [3.15, 5.107, 21.035], [3.137, 9.321, 17.227], [6.66, 7.928, 18.74], [10.146, 10.362, 21.024], [1.475, 3.756, 18.786], [3.144, 2.386, 20.839], [1.349, 6.465, 19.187], [4.9, 0.978, 21.325], [10.15, 8.89, 22.413], [1.397, 0.974, 21.312], [10.138, 2.39, 20.834], [10.089, 4.14, 17.102], [5.168, 2.037, 15.078], [10.386, 6.668, 17.105], [8.398, 2.348, 22.797], [4.9, 6.226, 21.324], [4.866, 3.804, 18.892], [3.151, 8.888, 22.417], [6.66, 7.641, 20.839], [3.153, 7.634, 20.835], [3.152, 10.359, 21.027], [4.894, 4.787, 22.855], [3.369, 3.852, 16.824], [6.573, 9.256, 17.112], [1.399, 7.593, 22.783], [8.312, 6.196, 15.45], [1.352, 5.261, 17.39], [8.34, 5.329, 17.241], [8.409, 7.597, 22.796], [6.649, 5.114, 21.042], [6.632, 4.134, 17.09], [8.397, 0.982, 21.319], [1.399, 6.221, 21.317], [4.886, 5.325, 17.359], [4.892, 2.344, 22.801], [8.373, 3.785, 18.901], [4.905, 7.594, 22.794], [8.399, 4.791, 22.852], [10.148, 5.108, 21.031], [8.424, 6.511, 19.027], [6.655, 8.891, 22.423], [10.145, 3.637, 22.423], [1.4, 10.035, 22.838], [3.058, 6.441, 17.317], [8.394, 9.048, 18.886], [3.282, 9.692, 14.117], [8.17, 0.404, 15.393], [6.572, 1.269, 17.26], [3.61, 2.424, 15.694], [6.461, 7.544, 15.156], [1.922, 4.026, 14.0], [2.472, 6.533, 11.274], [4.862, 6.483, 19.161], [2.9, 5.037, 12.997], [10.19, 7.116, 14.836], [3.069, 6.22, 14.375], [9.17, 10.242, 13.532], [2.279, 2.508, 14.584], [5.687, 9.971, 14.598], [1.853, 9.818, 11.96], [6.566, 1.008, 14.878]]}, "structure_after_r2SCAN": {"cell_angstrom": [10.5, 10.5, 28.0], "elements": "Si O Si O O O O O O Si O O O O Si Si O Si O Si O O O O Si O Si Si O O Si O O Si Si Si O O O Si O Si O O O Si Si Si Si O O O O O O O O O O O Si Si O O Si O O Si O O O O O O O Hf Hf O O Hf O O O Hf O O Hf O Hf O O Hf O Hf O O Hf Hf O O Hf O O Hf O O O O Hf Hf Hf O O O O O Hf O Hf O O O O O O O O Hf Hf O O O Hf Hf Hf O O O O O O Hf Hf O O O O O O Al Ca Al Ca O O Ca Al Ca O O O Al", "tags": "000101000011010100011110011110011111011001010010000110010001110111100011112121111121212121212111112212112121222211122122222112111221221212221222111111111111111111", "positions_angstrom": [[9.522, 5.212, 6.367], [1.116, 10.161, 7.578], [8.882, 2.516, 6.36], [0.817, 9.614, 14.307], [2.77, 6.05, 5.534], [8.277, 2.976, 12.304], [8.828, 3.955, 5.583], [6.67, 3.954, 8.933], [2.35, 8.626, 5.652], [1.227, 9.735, 5.988], [9.082, 8.132, 12.714], [9.06, 5.549, 12.286], [7.623, 1.512, 6.093], [4.704, 8.072, 10.196], [9.323, 7.994, 6.307], [3.325, 4.399, 9.095], [2.025, 3.406, 5.272], [4.542, 7.228, 8.818], [2.175, 1.933, 7.323], [2.85, 0.424, 11.16], [8.468, 0.951, 10.699], [0.66, 1.877, 9.399], [2.145, 1.872, 11.446], [5.944, 7.46, 7.999], [6.15, 8.318, 6.619], [4.314, 0.542, 11.766], [8.518, 7.011, 11.719], [10.186, 7.876, 9.425], [2.754, 0.3, 9.519], [8.635, 5.38, 7.735], [1.447, 2.0, 5.866], [7.003, 9.377, 10.294], [6.2, 2.275, 10.816], [5.996, 8.461, 11.194], [9.239, 4.099, 11.665], [1.24, 2.855, 10.577], [1.71, 0.561, 5.145], [4.231, 3.116, 9.391], [5.31, 9.01, 12.523], [3.375, 7.465, 6.103], [9.518, 6.581, 5.524], [7.41, 1.733, 11.685], [7.717, 8.217, 6.199], [4.106, 5.782, 9.502], [3.365, 7.484, 7.728], [2.111, 4.739, 6.248], [2.127, 9.248, 13.474], [8.258, 4.146, 8.71], [6.875, 0.624, 7.259], [3.033, 4.495, 7.544], [9.944, 7.774, 7.813], [6.979, 0.772, 12.859], [0.307, 3.55, 11.808], [5.924, 9.937, 6.711], [8.842, 2.826, 7.958], [9.747, 9.431, 9.849], [4.935, 7.755, 5.648], [0.576, 4.932, 6.747], [10.242, 9.147, 5.618], [1.099, 7.41, 9.913], [8.319, 10.152, 9.7], [5.765, 2.686, 9.339], [5.98, 1.523, 8.252], [8.98, 7.042, 10.171], [4.808, 10.526, 13.328], [9.059, 4.166, 10.082], [6.85, 7.128, 11.666], [1.67, 0.915, 8.475], [10.326, 1.927, 5.988], [8.086, 10.448, 8.104], [1.968, 4.165, 9.949], [2.407, 7.648, 13.565], [4.832, 0.809, 18.45], [3.176, 0.989, 16.322], [1.395, 4.382, 22.157], [1.387, 10.075, 16.813], [8.4, 5.827, 20.627], [10.098, 8.881, 16.469], [1.385, 8.638, 18.251], [10.142, 7.544, 18.098], [4.731, 5.834, 14.711], [1.602, 0.779, 18.46], [6.643, 1.991, 20.151], [10.077, 2.384, 18.002], [1.388, 1.938, 22.094], [1.316, 5.196, 14.608], [3.144, 3.234, 21.733], [6.525, 6.346, 16.644], [6.645, 3.241, 21.737], [10.275, 0.918, 16.672], [4.898, 9.633, 22.154], [3.218, 2.242, 18.021], [10.142, 7.234, 20.136], [3.124, 7.471, 18.004], [8.333, 0.941, 18.439], [4.898, 8.597, 18.277], [8.541, -0.345, 16.871], [4.921, 10.016, 16.828], [6.648, 9.961, 20.34], [8.401, 9.639, 22.151], [6.657, 2.415, 18.034], [3.148, 4.705, 20.342], [3.17, 8.967, 16.5], [6.733, 7.625, 18.136], [10.144, 9.96, 20.33], [1.47, 3.334, 18.075], [3.143, 1.984, 20.146], [1.445, 6.051, 18.487], [4.898, 0.576, 20.631], [10.148, 8.488, 21.72], [1.396, 0.572, 20.619], [10.137, 1.988, 20.14], [10.042, 3.756, 16.419], [4.96, 1.446, 14.011], [10.288, 6.248, 16.592], [8.396, 1.946, 22.103], [4.898, 5.824, 20.63], [4.888, 3.417, 18.23], [3.149, 8.486, 21.724], [6.658, 7.239, 20.145], [3.152, 7.232, 20.141], [3.15, 9.957, 20.333], [4.892, 4.385, 22.162], [3.437, 3.526, 16.113], [6.787, 9.027, 16.656], [1.397, 7.191, 22.089], [8.326, 6.077, 14.878], [1.283, 4.863, 16.739], [8.354, 5.064, 16.579], [8.408, 7.195, 22.102], [6.647, 4.712, 20.348], [6.651, 3.807, 16.367], [8.396, 0.58, 20.625], [1.397, 5.819, 20.623], [4.974, 4.953, 16.644], [4.891, 1.942, 22.107], [8.358, 3.463, 18.245], [4.903, 7.192, 22.1], [8.397, 4.389, 22.158], [10.147, 4.706, 20.337], [8.412, 6.155, 18.409], [6.653, 8.489, 21.73], [10.143, 3.235, 21.729], [1.399, 9.633, 22.144], [2.866, 6.225, 16.342], [8.488, 8.704, 18.436], [3.309, 10.177, 13.952], [8.334, 0.234, 14.925], [6.442, 1.135, 16.449], [3.489, 2.097, 14.923], [6.442, 7.356, 14.583], [1.777, 4.008, 13.376], [2.654, 6.948, 11.353], [4.698, 6.047, 18.401], [2.853, 5.171, 12.693], [10.248, 7.134, 14.558], [3.022, 6.11, 14.397], [9.505, 10.318, 13.17], [2.125, 2.47, 13.964], [5.656, 9.833, 14.696], [2.015, 9.652, 11.834], [6.688, 0.816, 14.724]]}, "run_times": ["melt and quench of 2 cells with the learned potential PET-MAD, 64 runs (162 atoms): 1,917 to 4,628 s each on 4 vCPUs (AMD EPYC, Intel Xeon).", "r²SCAN relaxation, 128 runs (162 atoms): 103 to 1,247 s each on 16 vCPUs (AMD EPYC, Intel Xeon).", "HSE06 single point, 4 runs (162 atoms): 404 to 486 s each on 16 vCPUs (AMD EPYC)."]}